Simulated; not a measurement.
{"formula": "CaPdCuSi2", "space_group": "I-4m2", "property": "relaxed structure and formation energy", "method": {"name": "r²SCAN", "program": "dft", "known_error": "On alloys and other crystals with few anions or none in our tests, it missed measured formation enthalpies by 0.05 eV per atom and volumes by 1.5% on average. Its competing phases and elements may have used any of our builds. Put on one zero, their energies agreed within 0.13 meV per atom in nine of ten, but about one magnetic run in fifty ended in another state."}, "notes": ["A learned potential took the relaxation's first steps, and DFT finished it. No distortion of lower symmetry was looked for, except any that an order of spins or orbitals brings, so the crystal may be unstable against one.", "The hull is built from a list of measured and predicted phases of these elements, in the same method. Most of those were relaxed by a learned potential and then loosely by DFT, which in a few left the potential's cell as it was.", "In our tests the cohesive energies of 22 transition metals missed by 0.4 eV per atom on average, and a compound carries its elements' errors in proportion.", "The states at the Fermi level are averaged over about 0.1 eV.", "The formation energy is relative to fcc Ca, fcc Pd (ferromagnetic in r²SCAN, unlike the real metal; the moments lower that metal by about 10 meV per Pd atom), fcc Cu and diamond Si.", "Our list of phases has no other structure of this formula, so none was compared."], "values": {"formation_energy_eV_per_atom": -0.613, "energy_above_hull_meV_per_atom": 11, "cohesive_energy_eV_per_atom": 4.5, "band_gap_eV": 0.0, "states_at_fermi_level_per_eV_per_atom": 0.42, "unenhanced_sommerfeld_coefficient_mJ_per_K2_per_mol_of_atoms": 0.98, "density_g_per_cm3": 5.27, "volume_Å3_per_atom": 16.76, "magnetic_order": "none", "dimensions_of_bonding": 3, "is_polar": false, "nearest_neighbours_Å": {"Si–Si": 2.37, "Cu–Si": 2.42, "Pd–Si": 2.42, "Ca–Si": 3.15}, "neighbours": {"Ca": "8 Si at 3.15 Å, 4 Pd at 3.21 Å and 4 Cu at 3.21 Å [2 more Si at 3.73 Å]", "Pd": "4 Si at 2.42 Å, 4 Cu at 2.92 Å and 4 Ca at 3.21 Å", "Cu": "4 Si at 2.42 Å, 4 Pd at 2.92 Å and 4 Ca at 3.21 Å", "Si": "1 Si at 2.37 Å, 2 Pd at 2.42 Å, 2 Cu at 2.42 Å and 4 Ca at 3.15 Å [1 more Ca at 3.73 Å]"}, "lowest_mixture_of_other_formulas": [{"formula": "CaCu2Si2", "space_group": "I4/mmm", "share_of_atoms": 0.5, "formation_energy_eV_per_atom": -0.432, "structure_is_from": "the Materials Project"}, {"formula": "CaPd2Si2", "space_group": "I4/mmm", "share_of_atoms": 0.5, "formation_energy_eV_per_atom": -0.815, "structure_is_from": "the Materials Project"}], "energy_above_that_mixture_meV_per_atom": 11}, "structure": {"cell": {"a": 4.13, "c": 9.83}, "sites": [["Ca", "2a", 0, 0, 0], ["Pd", "2c", 0, 0.5, 0.25], ["Cu", "2d", 0, 0.5, 0.75], ["Si", "4e", 0, 0, 0.3793]], "relaxed_in": "r²SCAN", "before_relaxation": {"source": "a calculated one, made by putting other elements into a structure from the Materials Project or the Crystallography Open Database and relaxing it with the learned potential PET-OMat", "space_group": "I-4m2", "cell": {"a": 4.143, "c": 9.917}, "sites": [["Ca", "2a", 0, 0, 0], ["Pd", "2c", 0, 0.5, 0.25], ["Cu", "2d", 0, 0.5, 0.75], ["Si", "4e", 0, 0, 0.3802]]}}, "notes_on_the_results": {"notes": ["No lower state came from starting with parallel or opposed spins."]}, "run_times": {"relaxation_and_ground_state": ["The learned potential PET-MAD, first guess at the structure, which DFT may not use (5 atoms): 12 s on 4 vCPUs (AMD EPYC).", "r²SCAN single point, 11 runs: from 7 s (5 atoms, 400 k-points, light settings) to 32 s (10 atoms, 216 k-points, spin-polarised, light settings) on 4 vCPUs (AMD EPYC), summing to 2.2 min.", "r²SCAN single point (10 atoms, 256 k-points, spin-polarised, light settings): 13 s on 16 vCPUs (AMD EPYC).", "r²SCAN relaxation, 2 runs (5 atoms): 19 s (1,125 k-points, 4 steps) and 20 s (512 k-points, 6 steps) on 4 vCPUs (AMD EPYC).", "r²SCAN single point with band energies (5 atoms, 512 k-points, bands at 284 k-points): 23 s on 4 vCPUs (AMD EPYC).", "Together these used 17 vCPU-minutes."]}}